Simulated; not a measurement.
{"formula": "Sb3AsSe6", "space_group": "P2_1/m", "property": "surface energy and band edges", "of": {"face": "(1 0 -1)", "terminations": ["Se, with Sb at 0.76 Å, Se at 1.75 Å and Sb at 2.72 Å beneath it as cut", "Se, with As at 0.73 Å, Se at 1.72 Å and Sb at 2.70 Å beneath it as cut"]}, "method": {"name": "r²SCAN+rVV10 on a slab, with HSE06 for the band edges that are marked so", "program": "dft", "known_error": "In our tests on ten faces, ionisation energies were on average 0.4 eV off in HSE06 and 0.8 in r²SCAN, and up to 1.1 and 1.7 too low (MgO), and seven faces' affinities 0.3 and 0.4 eV off on average, and up to 0.9 and 1.2; the surface energy is untested."}, "notes": ["Layers, chains or molecules can stay where the learned potential left them, with forces under the limit, so the outer atoms' moves are unsure.", "The cut isn't flat, but goes round some atoms.", "The cut breaks 1.7 Sb–Se (3.19 Å) bonds per nm², besides 3.5 Sb–Se (3.34 Å) contacts, for the two new faces together.", "The slab's two sides differ, so its energy and stress are their means, and any pair of numbers is in the order of the terminations.", "The slab is bare and stoichiometric. A learned potential (PET-OMat) chose its cut and starting positions, from which r²SCAN+rVV10 relaxed it, with its middle held. A reconstruction may have been missed.", "The values leave out spin–orbit coupling."], "caution": "Some of these results are doubtful; see the notes after them.", "values": {"mean_surface_energy_J_per_m2": 0.24, "ionisation_energy_eV": [5.09, 4.89], "electron_affinity_eV": [4.95, 4.75], "ionisation_energy_hse06_eV": [5.24, 5.0], "electron_affinity_hse06_eV": [4.84, 4.6], "mean_tensile_surface_stress_averaged_over_directions_N_per_m": 0.2, "outer_atoms_move_out_from_slab_middle_A": [{"Se": -0.15}, {"Se": -0.23}]}, "structure": {"cell": {"a": 11.885, "b": 3.915, "c": 12.497, "beta": 106.19}, "sites": [["Sb", "2e", 0.0604, 0.25, 0.3418], ["Sb", "2e", 0.4304, 0.25, 0.8607], ["Sb", "2e", 0.645, 0.25, 0.5652], ["As", "2e", 0.8254, 0.25, 0.0534], ["Se", "2e", 0.0347, 0.25, 0.8815], ["Se", "2e", 0.2438, 0.25, 0.2669], ["Se", "2e", 0.3849, 0.25, 0.0552], ["Se", "2e", 0.4249, 0.25, 0.604], ["Se", "2e", 0.7478, 0.25, 0.2128], ["Se", "2e", 0.8666, 0.25, 0.5075]], "relaxed_in": "r²SCAN+rVV10", "starting_structure": "a calculated one from the Alexandria database", "slab": {"atoms": 60, "thickness_A": 29.2, "surface_cell": {"a": 3.92, "b": 14.65, "gamma": 90.0}}}, "ground_state": {"method": "r²SCAN+rVV10", "program": "dft", "energy_above_hull_meV_per_atom": 44, "magnetic_order": "none"}, "notes_on_the_results": {"notes": ["Relaxing moves Se atoms by up to 1.5 Å, so the values are of a face that has rearranged, and may no longer end as it was cut.", "Another cut of this face gives 0.26 J/m².", "The remaining notes are on the crystal's structure and ground state.", "The ground state's band edges weren't searched for again with spin–orbit coupling, so its gap with that may be too wide.", "In r²SCAN+rVV10, a gap as narrow as this crystal's is often half the real one, or less."]}, "run_times": {"this_property": ["The learned potential PET-OMat, first guess at the structure, which DFT may not use (20 atoms): 14 s on 4 vCPUs (AMD EPYC).", "The learned potential PET-OMat, screening and relaxations of candidate slabs, 3 runs (at most 128 atoms): from 56 s (1 face) to 8.7 min (13 faces) on 16 vCPUs (AMD EPYC), summing to 11 min.", "r²SCAN+rVV10 relaxation in a fixed cell, 8 runs (cell with vacuum): from 27 s (20 atoms, 12 k-points, 6 steps) to 5.4 min (60 atoms, 12 k-points, 14 steps) on 16 vCPUs (AMD EPYC), summing to 14 min.", "r²SCAN+rVV10 single point, 16 runs: from 13 s (20 atoms, 72 k-points) to 1.7 min (60 atoms, 16 k-points, cell with vacuum) on 16 vCPUs (AMD EPYC), summing to 12 min.", "r²SCAN+rVV10 single point (20 atoms, 10 k-points, cell with vacuum): 33 s on 4 vCPUs (AMD EPYC).", "r²SCAN+rVV10 single point with band energies, 6 runs: from 9 s (20 atoms, 36 k-points, bands at 1 k-point) to 3.4 min (60 atoms, 16 k-points, bands at 21 k-points, cell with vacuum) on 16 vCPUs (AMD EPYC), summing to 9.1 min.", "HSE06 single point with band energies (20 atoms, 36 k-points, bands at 2 k-points): 53 s on 32 vCPUs (AMD EPYC).", "HSE06 single point with band energies, 2 runs (20 atoms, 36 k-points): 63 s (bands at 10 k-points) and 71 s (bands at 9 k-points) on 32 vCPUs (AMD EPYC).", "HSE06 single point, 4 runs (cell with vacuum): from 68 s (20 atoms, 10 k-points) to 3.6 min (40 atoms, 10 k-points) on 16 vCPUs (AMD EPYC), summing to 12 min.", "Together these used 17 vCPU-hours.", "These runs were for 4 cuts of its faces together."]}}